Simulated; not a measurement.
{"formula": "Ra2CePdO6", "space_group": "Fm-3m", "property": "refractive index and optical absorption", "method": {"name": "r²SCAN by independent particles, moved to HSE06's gap, without excitons, local fields, phonons or spin–orbit coupling", "program": "dft", "known_error": "In our tests on 54 crystals with direct gaps over 1.2 eV, it missed the refractive index measured below the gap by 3% on average, while Abbe numbers were about a quarter too high, and absorption near the edge was often only half the measured."}, "notes": ["r²SCAN misplaces the f levels of Ce, so the transitions from or to them are unreliable.", "If this gap lies between the filled and the empty d levels of Pd, excitations within that shell can absorb light far below it.", "The onsets share the error of HSE06's gap. In our three tests on gaps that end in an empty f level, HSE06 without spin–orbit coupling lay 0 to 1.1 eV above the measured optical gap.", "The remaining notes are on the crystal's structure and ground state.", "Nearly all the compounds of Ra from which the hull is built are copies of like elements' compounds, so a missing competing phase is likelier than usual.", "In our tests on compounds of Rh, Ir, Pd, Pt or Au with oxygen or a halogen, the gap in r²SCAN was typically 30 to 50% narrower than HSE06's, which may itself be too wide."], "caution": "Some of these results are doubtful; see the notes after them.", "values": {"refractive_index_at_long_wavelengths": 2.43, "electronic_permittivity": 5.92, "refractive_index_at_589_nm": 2.59, "abbe_number": 11, "onset_of_direct_absorption_at_1_per_μm_eV": 3.24, "onset_above_band_gap_eV": 0.07, "onset_of_direct_absorption_at_10_per_μm_eV": 3.62, "direct_absorption_at_589_nm_per_μm": 0, "efficiency_of_an_ideal_solar_cell_0.5_μm_thick_by_direct_absorption_percent": 2.6}, "structure": {"cell": {"a": 8.493}, "sites": [["Ra", "8c", 0.25, 0.25, 0.25], ["Ce", "4a", 0, 0, 0], ["Pd", "4b", 0.5, 0.5, 0.5], ["O", "24e", 0.2613, 0, 0]], "relaxed_in": "r²SCAN", "starting_structure": "a guess, made by putting other elements into another crystal's structure, with its cell estimated from like compounds, by learned potentials and a fit to DFT's volumes"}, "ground_state": {"method": "r²SCAN", "program": "dft", "energy_above_hull_meV_per_atom": 0, "magnetic_order": "none"}, "notes_on_the_results": {"notes": ["Every transition is moved up by 1.29 eV, which makes the least direct gap 3.17 eV, as in HSE06. That is also its band gap.", "The transition across r²SCAN's least direct gap, at X, is forbidden or nearly so: its Kane energy 2|p|²/m is under 0.01 eV. The first transition at that point whose mean Kane energy is 1 eV or more lies 0.69 eV higher.", "Up to 10 eV, the mean ε₂, smoothed by 0.1 eV, has peaks of 9.0 at 4.0 eV, 7.9 at 5.0 eV and 5.0 at 8.9 eV.", "Sunlight (AM1.5G) offers 1.1 mA/cm² above the band gap of 3.17 eV, of which a film 500 nm thick on a mirror, with no reflection at its front, absorbs 1.0. With only the radiative loss of a perfect absorber with that gap, a film's efficiency would be 2.6%.", "Spin–orbit coupling, which is left out, narrows the least direct gap by 0.08 eV, and may move the onsets by as much."]}, "run_times": {"this_property": ["HSE06 single point (10 atoms, 4×4×4 k-mesh): 22 s on 16 vCPUs (AMD EPYC).", "r²SCAN single point with independent-particle optics, 2 runs (10 atoms, 5×5×5 k-mesh): 9 s (1 k-point for the optics, 43 empty bands) and 48 s (60 empty bands, k·p interpolation between the k-points) on 4 vCPUs (AMD EPYC).", "Together these used 9.7 vCPU-minutes."]}}